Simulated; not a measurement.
{"formula": "Sr4Zr3TiO12", "space_group": "P-1", "property": "point defect", "of": {"defect": "La on Sr's site", "site": ["Sr", "2i", 0.4975, 0.9778, 0.7421]}, "method": {"name": "r²SCAN supercell at one k-point, searched from several starting structures in PBEsol, corrected for its size, and set against HSE06's band edges", "program": "VASP 6.6.1, with our DFT code for the band edges and the permittivity, and pydefect 0.10.1 for the correction", "known_error": "Twenty donors' levels were 0.15 eV from measured ones on average, but the seven deeper than 0.1 eV were 0.4 off and the worst 1.4; formation energies were 0.5 eV off for Schottky and Frenkel pairs, nearly all in halides, and a like calculation of neutral oxygen vacancies was 0.8 eV off."}, "notes": ["Only the nearest neighbours are listed, so longer bonds may be left out. In such a compound of Ti, HSE06's gap may be too wide as well as too narrow, and the levels' depths err with it. The edges' error also passes into the formation energies of charged states, and of those with a shallow or localised carrier.", "The remaining notes are on the crystal's structure and ground state.", "In a wide-gap oxide of Ti, V, Nb, Ta, Mo or W, the gap in r²SCAN is typically 0 to 15% below the measured edge of absorption, by our tests."], "caution": "Some of these results are doubtful; see the notes after them.", "values": {"host_band_gap_eV": 4.24, "stable_charges": [1], "further_charges_may_be_stable": true, "transition_levels": [], "formation_energy_with_fermi_level_at_valence_band_top_eV": {"+1": -3.5}, "formation_energy_with_fermi_level_in_mid_gap_eV": -1.38, "growth_for_these_energies": {"favours_the_defect": "most", "chemical_potentials_from_elements_at_0_K_eV": {"La": -3.27, "Sr": -2.2}, "in_equilibrium_with": ["the phases into which the crystal would decompose, in its place", "solid SrTiO₃ from the Materials Project", "solid Sr₉LaTi₁₀O₃₀ from the Materials Project"]}}, "structure": {"cell": {"a": 5.736, "b": 5.742, "c": 8.138, "alpha": 89.94, "beta": 89.97, "gamma": 89.94}, "sites": [["Sr", "2i", 0.0022, 0.4805, 0.7416], ["Sr", "2i", 0.4975, 0.9778, 0.7421], ["Zr", "1a", 0, 0, 0], ["Zr", "1b", 0, 0, 0.5], ["Zr", "1e", 0.5, 0.5, 0], ["Ti", "1h", 0.5, 0.5, 0.5], ["O", "2i", 0.0636, 0.9849, 0.2511], ["O", "2i", 0.2023, 0.7017, 0.9663], ["O", "2i", 0.2417, 0.7264, 0.5309], ["O", "2i", 0.2735, 0.241, 0.5287], ["O", "2i", 0.2985, 0.2022, 0.9694], ["O", "2i", 0.4424, 0.4916, 0.2592]], "relaxed_in": "r²SCAN", "starting_structure": "a calculated one from the Materials Project"}, "ground_state": {"method": "r²SCAN", "program": "our DFT code", "energy_above_hull_meV_per_atom": 14, "magnetic_order": "none"}, "notes_on_the_results": {"notes": ["Charges from +1 to −1 were calculated, in a supercell of 80 atoms whose images lie 11.5 Å apart. There, at one mean-value k-point, away from Γ, VASP relaxed eleven defect structures with PBEsol, and then, with r²SCAN, the best at each charge that the defect held. A relaxation stops, often at its first step in the second functional, once it is predicted to gain under 4 meV more in the first or 8 meV in the second, and that gain is counted. One that runs out of steps may have up to 50 meV left. The size correction (after Kumagai and Oba) uses a static permittivity of 65 to over 200 by axis. Of two sites it is on the one that is lowest at a charge of +1, by 0.01 eV in PBEsol. Its other charges were started only there, and on another site its levels may differ.", "Aligned by the mean electrostatic potential, HSE06's valence-band top lies 0.73 eV below r²SCAN's, and its conduction-band bottom 0.40 eV above r²SCAN's, whose gap is 3.11 eV with the supercell's settings. Unless it is said below, a deep level stays put while those edges move, so its depth changes by that edge's shift.", "It isn't known whether the defect can turn negative.", "At a charge of +1, it has 9 O at 2.45 to 3.13 Å, where Sr had 9 O at 2.53 to 3.07 Å. At a charge of 0 the defect has the localised electron. 79% of its orbital is on one Ti. The Ti's 6 bonds to O, of 1.95 to 2.03 Å, lengthen by between 0.01 and 0.08 Å.", "These energies put the crystal 14 meV per atom above its competing phases of other formulas, which is within the functional's error, so it is taken as level with them, which narrows the chemical potentials' range or fixes them.", "The following capture's numbers are only for information, and aren't settled, since the energy of one of its two charges isn't. At a charge of 0 the defect can capture a hole from the valence-band top, which frees 3.90 eV. The atoms then move, by 1.3 amu^½ Å in mass-weighted distance, and give 0.77 eV to phonons, so the emission peaks at 3.13 eV. Of that relaxation, 0.35 eV is the correction for the cell's size, mostly for the ions' polarisation beyond it. The motion and its forces are only those within the cell. By the forces that set off that motion, the phonons' mean energy is 83 meV, and so the Huang–Rhys factor is 9.2. That makes the band 0.60 eV wide at half its height in the cold, and 0.62 eV at 300 K. The two states' parabolas cross 3.2 eV up, which is the classical barrier to capture without light. Any error in HSE06's gap passes into these energies.", "Where La has a partly filled d or f shell, its levels are less sure, since r²SCAN misplaces such a shell. At a charge of −1 the extra electrons spread widely from each of the search's usual starting structures that settled in PBEsol, whose conduction band lies too low. So four distorted starting structures were relaxed again at a k-point where that band lies 0.17 eV higher. None gave a settled structure with those electrons localised in the gap. A DX centre isn't ruled out.", "An electron traps itself beside it by 0.34 eV, and in the perfect crystal by 0.28 eV, so the defect hardly binds it, and the energy and levels at a charge of 0 aren't counted.", "These numbers aren't settled, and are only for information. With the Fermi level at the valence-band top, the formation energy came out at 0.40 eV at a charge of 0. A localised carrier's energy is from an orbital of the distorted cell without it, and moves with its band edge from r²SCAN to HSE06. Counted from the valence-band top, the runs put the level (+1/0) at 3.90 eV.", "O₂ is taken as no richer than at 1000 K and 1 bar, and all else is at 0 K. With the Fermi level less than 3.50 eV above the valence-band top its energy is below zero, so it would form until it had pushed the Fermi level back."]}, "run_times": {"this_property": ["Our DFT code, r²SCAN single point (20 atoms, 36 k-points): 22 s on 4 vCPUs (Intel Xeon Platinum 8488C).", "Our DFT code, HSE06 single point (20 atoms, 24 k-points): 62 s on 16 vCPUs (AMD EPYC).", "Our DFT code, r²SCAN single point with band energies (20 atoms, 64 k-points, bands at 4 k-points): 23 s on 4 vCPUs (Intel Xeon Platinum 8488C).", "Our DFT code, r²SCAN DFPT Γ-point phonons, permittivity and Born charges with their ground state (20 atoms, 36 k-points, further k-points of its own for the field's response): 3.0 min on 4 vCPUs (Intel Xeon 6975P-C).", "Our DFT code, r²SCAN DFPT Γ-point phonons with their ground state (20 atoms, 150 k-points): 2.1 min on 16 vCPUs (AMD EPYC).", "pydefect, finite-size charge corrections, 14 runs: 2 to 3 s each on 4 vCPUs (AMD EPYC), summing to 35 s.", "Its runs, timed or not, include those on the perfect crystal, and any on an element, but not those behind its hull of competing phases."]}}